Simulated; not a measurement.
{"formula": "Y3Co6Al2", "space_group": "Im-3m", "property": "magnetic moments under pressure", "method": {"name": "r²SCAN, from cells of slightly less and more volume with the shape and atoms relaxed, at 0 K", "program": "dft", "known_error": "In our tests of r²SCAN on three strongly magnetic metals, the net moment's fall with pressure was within 12% of the measured one in two of them, but three times too small in YFe₂, and in 29 crystals whose d ln m/d ln V was 1 or more, another meta-GGA found no magnetic order in half, and typically differed by a factor of two in the rest."}, "notes": ["The remaining notes are on the crystal's structure and ground state.", "r²SCAN puts the magnetic metals Cr, Fe and Co too low in energy beside many of their compounds, so one that has been made can seem unstable, most of all where that element is among its competing phases.", "r²SCAN can give a metal moments that are too large, or that the real one lacks, and can choose the wrong order."], "caution": "Some of these results are doubtful; see the notes after them.", "structure": {"cell": {"a": 8.911}, "sites": [["Y", "12e", 0.2885, 0, 0], ["Co", "24h", 0, 0.3374, 0.3374], ["Al", "8c", 0.25, 0.25, 0.25]], "relaxed_in": "r²SCAN", "starting_structure": "a guess, made by putting other elements into another crystal's structure, and relaxing or resizing it with learned potentials"}, "values": {"log_moment_slope_with_log_volume": 1.17, "hydrostatic_bulk_modulus_GPa": 101}, "ground_state": {"method": "r²SCAN", "program": "dft", "energy_above_hull_meV_per_atom": 26, "magnetic_order": "ferromagnetic"}, "notes_on_the_results": {"notes": ["With 2% less and more volume (steps of 0.02 in ln V), and the shape and atoms relaxed, in the same magnetic order, the pressure changes by +2.09 and −1.95 GPa, which is a bulk modulus of 101 GPa.", "The integral of the spin density's size, which is 0.99 μB per atom, changes by −2.46% when squeezed and by +2.21% when stretched, so d ln m/d ln V is 1.17. The net moment changes by −0.160 and +0.120 μB per formula unit.", "Its elastic constants didn't settle whether the structure is mechanically stable, and these results are for it with its symmetry kept."]}, "run_times": {"this_property": ["r²SCAN relaxation in a fixed cell, 3 runs (22 atoms, 7×7×7 k-mesh, spin-polarised): from 28 s (2 steps) to 56 s (4 steps) on 16 vCPUs (Intel Xeon), summing to 2.0 min."]}}